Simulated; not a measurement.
{"formula": "CsEuTe3O8", "space_group": "P-1", "property": "orbital make-up of the electronic states", "method": {"name": "r²SCAN, with Löwdin's projections of the states", "program": "our DFT code", "known_error": "In our tests on 61 crystals, our DFT code and VASP agreed within 0.05 eV on a centre and 1 point on a share nine times in ten, but another choice of orbitals often changes a share by 10 to 60% of itself, and typically moves a centre by 0.1 eV, or by 0.3 for an early metal's d and 0.7 for a metal's p."}, "notes": ["Our DFT code projects the states on free atoms' orbitals, made orthogonal by Löwdin's method, and our own script averages over energy, so counts and shares are approximate.", "A shell's centre is the mean energy of the middle 80% of its filled states, over all its element's atoms, and its marks are the means around their 10% and 90% points. Its count includes its share of the bonds, so a formally empty shell has one too.", "What a shell has below the lowest energy that is counted, as in the 2s bands of N, O and F, is left out, so its count can be short.", "Energies are from the valence-band top, and states are counted down to −12 eV, or −17 for Cs 5p and Te 5s. A shell may have gaps between its marks, so its centre is a mean and needn't be a level. Weight in a distant band can pull a mark far out, and the centre too.", "The shares of the highest filled and the lowest empty state are means over any states that are degenerate with them. Those within 0.3 eV can differ, since a flatter band nearby can outweigh that state.", "The rest of the states lies in shells that aren't named, such as most elements' outer s, or in no orbital, as between the atoms. Most metals' empty p shells aren't projected on, so their neighbours' counts and shares take in part of that weight.", "The empty d shell of Cs isn't projected on, so the other atoms' shares take in part of that weight.", "The d shell of Eu is wide enough to take in part of the neighbours' states, so its weight in the filled states can be too high.", "These states are calculated without spin–orbit coupling, which would split Cs 5p, Eu 4f and Te 5p.", "The remaining notes are on the crystal's structure and ground state.", "r²SCAN puts Eu's filled 4f levels too high, which narrows the gap of a compound of divalent Eu or closes it, and its volume can be 5% too small. It also binds trivalent Eu too weakly, by about 0.6 eV for each Eu atom beyond its usual error, in our test against measurement.", "Beside the open 4f shell of trivalent Ce, Eu or Yb, the gap in r²SCAN usually opens at the 4f levels, and was 4 to 8 times too narrow in our tests on five oxides.", "r²SCAN can choose the wrong magnetic order, or give one to a crystal that really has none."], "caution": "The crystal's structure or ground state is in some doubt; see the notes after the results.", "structure": {"cell": {"a": 7.397, "b": 7.431, "c": 10.662, "alpha": 69.71, "beta": 70.32, "gamma": 61.19}, "sites": [["Cs", "2i", 0.1431, 0.1407, 0.5722], ["Eu", "1a", 0, 0, 0], ["Eu", "1h", 0.5, 0.5, 0.5], ["Te", "2i", 0.0836, 0.5449, 0.8233], ["Te", "2i", 0.4259, 0.9622, 0.1813], ["Te", "2i", 0.4443, 0.4301, 0.1789], ["O", "2i", 0.0502, 0.2981, 0.8539], ["O", "2i", 0.1643, 0.6007, 0.6342], ["O", "2i", 0.1921, 0.9608, 0.1506], ["O", "2i", 0.273, 0.2518, 0.2156], ["O", "2i", 0.301, 0.8043, 0.8541], ["O", "2i", 0.3782, 0.3942, 0.8511], ["O", "2i", 0.4012, 0.8406, 0.3665], ["O", "2i", 0.4018, 0.39, 0.3662]], "relaxed_in": "r²SCAN", "starting_structure": "a guess, made by putting other elements into another crystal's structure, and relaxing or resizing it with learned potentials"}, "values": {"filled_shells": {"Cs 5p": {"electrons_per_atom": 5.9, "centre_eV": -6.54, "lower_mark_eV": -6.7, "upper_mark_eV": -6.0}, "Eu 5d": {"electrons_per_atom": 1.2, "centre_eV": -3.17, "lower_mark_eV": -6.4, "upper_mark_eV": -1.3}, "Eu 4f": {"electrons_per_atom": 6.2, "centre_eV": -1.04, "lower_mark_eV": -1.9, "upper_mark_eV": -0.3}, "Te 5s": {"electrons_per_atom": 1.3, "centre_eV": -8.08, "lower_mark_eV": -10.3, "upper_mark_eV": -0.6}, "Te 5p": {"electrons_per_atom": 1.9, "centre_eV": -4.21, "lower_mark_eV": -6.4, "upper_mark_eV": -1.0}, "O 2p": {"electrons_per_atom": 5.0, "centre_eV": -2.47, "lower_mark_eV": -5.7, "upper_mark_eV": -0.8}}, "shares_within_0.3_eV_of_the_valence_band_top_percent": {"O 2p": 45, "Eu 4f": 36, "Te 5s": 8, "Te 5p": 8, "Eu 5d": 1, "the rest": 3}, "shares_within_0.3_eV_of_the_conduction_band_bottom_percent": {"Eu 4f": 83, "O 2p": 14, "the rest": 2}, "shares_of_the_highest_filled_state_percent": {"Eu 4f": 45, "O 2p": 44, "Te 5s": 5, "Te 5p": 3, "the rest": 2}, "shares_of_the_lowest_empty_state_percent": {"Eu 4f": 85, "O 2p": 13, "Te 5p": 1, "the rest": 2}, "other_spins_edge_below_the_valence_band_top_eV": 0.17, "other_spins_edge_above_the_conduction_band_bottom_eV": 3.51, "top_and_bottom_have_opposite_spins": false}, "ground_state": {"method": "r²SCAN", "program": "our DFT code", "energy_above_hull_meV_per_atom": 0, "magnetic_order": "ferromagnetic", "kind_of_order_is_decided_in_this_method": false}, "notes_on_the_results": {"notes": ["The highest energy at which Cs 5p holds most of the states is −6.41 eV, and the next band begins 0.25 eV above that.", "The remaining notes are on the crystal's structure and ground state.", "The crystal's relaxation began in space group R-3 with 26 atoms in the primitive cell, and didn't keep that symmetry.", "Its Eu has a moment of about 6 μB, which marks it as trivalent, or nearly so. The real trivalent ion has no moment in its ground state, since its orbital moment, which is left out here, cancels its spin. r²SCAN also puts its one empty majority-spin 4f level at or just above the Fermi level, which closes any real gap or makes it far too narrow.", "The magnetic order is undecided, since the lowest states are too close to rank with confidence."]}, "run_times": {"this_property": ["Our DFT code, r²SCAN single point with density of states (26 atoms, 75 k-points, 486-point k-mesh for the density of states, spin-polarised): 26 min on 16 vCPUs (Intel Xeon)."]}}